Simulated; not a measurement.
{"formula": "Y2W3O12", "space_group": "Pbcn", "property": "point defect", "of": {"defect": "Cl on O's site", "site": ["O", "8d", 0.1627, 0.1394, 0.2145]}, "method": {"name": "r²SCAN supercell at one k-point, searched from several starting structures in PBEsol, relaxed in VASP, given its energies by single points in our DFT code, corrected for its size, and set against HSE06's band edges", "program": "VASP 6.6.1 for the supercells' structures, with our DFT code for their energies, our DFT code for the band edges and the permittivity, and pydefect 0.10.1 for the correction", "known_error": "Twenty donors' levels were 0.15 eV from measured ones on average, but the seven deeper than 0.1 eV were 0.4 off and the worst 1.4; formation energies were 0.5 eV off for Schottky and Frenkel pairs, nearly all in halides, and a like calculation of neutral oxygen vacancies was 0.8 eV off. All those tests but the oxygen vacancies' had VASP's energies for the supercells, and not our DFT code's. The cells weren't relaxed again in our DFT code, which would usually change the energies only slightly. A capture's relaxation and emission peak are more sensitive to that."}, "notes": ["The remaining notes are on the crystal's structure and ground state.", "A real form can lie above another if it is made at high pressure or temperature. DFT can also misrank two forms, as r²SCAN puts rutile above anatase, and hcp Co above bcc.", "In a wide-gap oxide of Ti, V, Nb, Ta, Mo or W, the gap in r²SCAN is typically 0 to 15% below the measured edge of absorption, by our tests."], "caution": "Some of these results are doubtful; see the notes after them.", "structure": {"cell": {"a": 14.05, "b": 10.05, "c": 10.158}, "sites": [["Y", "8d", 0.1179, 0.2508, 0.032], ["W", "4c", 0, 0.5256, 0.25], ["W", "8d", 0.143, 0.1085, 0.3844], ["O", "8d", 0.0329, 0.1802, 0.431], ["O", "8d", 0.0616, 0.3727, 0.8646], ["O", "8d", 0.0831, 0.4232, 0.1662], ["O", "8d", 0.139, 0.0658, 0.9121], ["O", "8d", 0.1627, 0.1394, 0.2145], ["O", "8d", 0.236, 0.18, 0.4794]], "relaxed_in": "r²SCAN", "starting_structure": "a calculated one from the Materials Project"}, "values": {"host_band_gap_eV": 6.16, "stable_charges": [1, 0, -1], "transition_levels": [{"charges": "+1/0", "above_valence_band_eV": 4.24, "below_conduction_band_eV": 1.91}, {"charges": "0/-1", "above_valence_band_eV": 5.33, "below_conduction_band_eV": 0.83}], "formation_energy_with_fermi_level_at_valence_band_top_eV": {"+1": -2.08, "0": 2.16, "-1": 7.49}, "formation_energy_with_fermi_level_in_mid_gap_eV": 0.99, "growth_for_these_energies": {"favours_the_defect": "most", "chemical_potentials_from_elements_at_0_K_eV": {"Cl": -1.52, "O": -2.45}, "in_equilibrium_with": ["solid Y₂WO₆ from the Materials Project", "solid W₉O₂₆ (structure by analogy)", "solid YWO₄Cl from the Materials Project"]}, "unpaired_electrons": {"+1": 0, "0": 1, "-1": 0}, "capture_of_a_carrier": {"charge_before": 0, "captures": "hole", "zero_phonon_line_eV": 4.24, "relaxation_energy_eV": 1.49, "mean_phonon_energy_meV": 59, "huang_rhys_factor": null, "classical_barrier_to_nonradiative_capture_eV": 1.27, "emission_peak_if_radiative_eV": 2.75, "emission_width_at_300_K_eV": 0.77}}, "ground_state": {"method": "r²SCAN", "program": "our DFT code", "energy_above_hull_meV_per_atom": 17, "magnetic_order": "none"}, "notes_on_the_results": {"notes": ["Charges from +1 to −1 were calculated, in a supercell of 68 atoms whose images lie 10.1 Å apart. There, at one mean-value k-point, away from Γ, VASP relaxed eleven defect structures with PBEsol, and then, with r²SCAN, the best at each charge that the defect held. A relaxation stops, often at its first step in the second functional, once it is predicted to gain under 4 meV more in the first or 8 meV in the second, and that gain is counted. One that runs out of steps may have up to 50 meV left. The size correction (after Kumagai and Oba) uses a static permittivity of 5.9 to 6.3 by axis. Of three sites it is on the one that is lowest at a charge of +1, by 0.08 and 0.21 eV in PBEsol. Its other charges were started only there, and on another site its levels may differ. Of the six sites that O has, only three were calculated.", "Aligned by the mean electrostatic potential, HSE06's valence-band top lies 0.71 eV below r²SCAN's, and its conduction-band bottom 0.42 eV above r²SCAN's, whose gap is 5.02 eV with the supercell's settings. These values leave out spin–orbit coupling, which narrows the ground state's gap by 0.02 eV. Unless it is said below, a deep level stays put while those edges move, so its depth changes by that edge's shift.", "The formation energies and levels are from single points in our DFT code with r²SCAN, at the same k-point, on the structures that VASP relaxed: the perfect cell's and the defect's at charges of +1, 0 and −1. The elements' energies are our DFT code's too, as the chemical potentials are. The structures, the spins, the orbitals that decide which states count and the relaxation that follows a capture are VASP's. So are r²SCAN's own gap and band edges above, and the energy by which the perfect crystal traps a carrier, which therefore compares only roughly with the energies here.", "At a charge of +1, it has 1 W at 2.26 Å and 1 Y at 2.89 Å, where O had 1 W at 1.78 Å and 1 Y at 2.25 Å, and lies 0.9 Å off the site. At a charge of 0, with one unpaired electron and 81% of the atoms' spin on one W, it has 1 W at 2.40 Å and 1 Y at 2.82 Å, where O had 1 W at 1.78 Å and 1 Y at 2.25 Å, and lies 1.1 Å off the site. At a charge of −1, it has 1 W at 2.56 Å, 1 Y at 2.73 Å and 3 O at 3.00 to 3.09 Å, where O had 1 W at 1.78 Å, 1 Y at 2.25 Å and 2 O at 2.90 Å, and lies 1.4 Å off the site.", "At a charge of 0 the defect can capture a hole from the valence-band top, which frees 4.24 eV. The atoms then move, by 6.1 amu^½ Å in mass-weighted distance, and give 1.49 eV to phonons, so the emission peaks at 2.75 eV. Of that relaxation, 0.35 eV is the correction for the cell's size, mostly for the ions' polarisation beyond it. The motion and its forces are only those within the cell. By the forces that set off that motion, the phonons' mean energy is 59 meV, and so the Huang–Rhys factor is 25. That makes the band 0.70 eV wide at half its height in the cold, and 0.77 eV at 300 K. The two states' parabolas cross 1.3 eV up, which is the classical barrier to capture without light. Any error in HSE06's gap passes into these energies. Stiff modes rule the phonons' mean energy, and far softer ones the atoms' motion, so that Huang–Rhys factor can't be trusted. The hole is taken from its band's edge, though by this method it first traps itself in this crystal, by 0.67 eV, which would lower the zero-phonon line by as much. In our tests in GaN, this method's emission peaks were 0.15 to 0.9 eV too low.", "Cl₂ and O₂ are taken as no richer than at 1000 K and 1 bar, and all else is at 0 K. With the Fermi level less than 2.08 eV above the valence-band top its energy is below zero, so it would form until it had pushed the Fermi level back.", "By this method, the last electron at a charge of −1 is bound hardly more deeply, if at all, than one that traps itself in the perfect crystal, which gains 0.78 eV with its self-interaction avoided. So it may belong or pass to the host, and that charge may not be stable. Only the nearest neighbours are listed, so longer bonds may be left out. In such a compound of W, HSE06's gap may be too wide as well as too narrow, and the levels' depths err with it. The edges' error also passes into the formation energies of charged states, and of those with a shallow or localised carrier.", "The remaining notes are on the crystal's structure and ground state.", "The crystal lies 17 meV per atom above another structure of this formula, one built by analogy in space group C2/c."]}, "run_times": {"this_property": ["Our DFT code, r²SCAN single point (68 atoms, 8 k-points): 15 s on 16 vCPUs (AMD EPYC).", "Our DFT code, r²SCAN single point, 4 runs (68 atoms, 1 k-point): from 18 s (charged cell) to 2.7 min (spin-polarised) on 4 vCPUs (Intel Xeon), summing to 6.5 min.", "Our DFT code, HSE06 single point with band energies (68 atoms, 4 k-points, bands at 3 k-points): 12 min on 32 vCPUs (AMD EPYC).", "Our DFT code, r²SCAN single point with band energies (68 atoms, 18 k-points, bands at 4 k-points): 21 s on 16 vCPUs (AMD EPYC).", "Our DFT code, r²SCAN DFPT Γ-point phonons, permittivity and Born charges with their ground state (68 atoms, 8 k-points, further k-points of its own for the field's response): 7.8 min on 16 vCPUs (AMD EPYC).", "pydefect, finite-size charge corrections, 12 runs: 3 to 4 s each on 4 vCPUs (Intel Xeon), summing to 39 s.", "Its runs, timed or not, include those on the perfect crystal, and any on an element, but not those behind its hull of competing phases."]}}